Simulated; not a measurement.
{"formula": "Cu6SnWS8", "space_group": "F-43m", "property": "point defect", "of": {"defect": "interstitial S"}, "method": {"name": "r²SCAN supercell at one k-point, searched from several starting structures in PBEsol, corrected for its size, and set against HSE06's band edges", "program": "VASP 6.6.1, with our DFT code for the band edges and the permittivity, and pydefect 0.10.1 for the correction", "known_error": "This sort of defect wasn't checked systematically, but donors' levels deeper than 0.1 eV were 0.4 eV from measured ones on average, and anion vacancies' 0.6 eV; formation energies were 0.5 eV off for Schottky and Frenkel pairs, nearly all in halides, and a like calculation of neutral oxygen vacancies was 0.8 eV off."}, "notes": ["Charges from 0 to −2 were calculated, in a supercell of 64 atoms whose images lie 10.8 Å apart. There, at one mean-value k-point, away from Γ, VASP relaxed nine defect structures with PBEsol, and then, with r²SCAN, the best at each charge that the defect held. A relaxation stops, often at its first step in the second functional, once it is predicted to gain under 4 meV more in the first or 8 meV in the second, and that gain is counted. One that runs out of steps may have up to 50 meV left. The size correction (after Kumagai and Oba) uses a static permittivity of 8.4.", "Only its likeliest places were calculated, so a lower one may have been missed. Only the nearest neighbours are listed, so longer bonds may be left out.", "The remaining notes are on the crystal's structure and ground state.", "r²SCAN puts Cu's and Ag's filled d levels too high, so such a compound's gap is typically 0.6 to 1.1 eV too narrow, and can close."], "caution": "Some of these results are doubtful; see the notes after them.", "structure": {"cell": {"a": 10.808}, "sites": [["Cu", "24f", 0.2515, 0, 0], ["Sn", "4c", 0.25, 0.25, 0.25], ["W", "4a", 0, 0, 0], ["S", "16e", 0.3803, 0.3803, 0.3803], ["S", "16e", 0.8795, 0.8795, 0.8795]], "relaxed_in": "r²SCAN", "starting_structure": "a calculated one from the Materials Cloud three-dimensional crystals database, as copied in the data set Massive Atomic Diversity"}, "values": {"host_band_gap_eV": 1.6, "stable_charges": [0], "further_charges_may_be_stable": true, "transition_levels": [], "formation_energy_with_fermi_level_at_valence_band_top_eV": {"0": 1.92, "-1": 3.57}, "formation_energy_with_fermi_level_in_mid_gap_eV": 1.92, "growth_for_these_energies": {"favours_the_defect": "most", "chemical_potentials_from_elements_at_0_K_eV": {"S": -0.05}, "in_equilibrium_with": ["solid WS₂ from the Materials Project", "solid Cu₃SnS₄ from Alexandria", "solid CuS from the Materials Project"]}, "opposite_growth": {"chemical_potentials_from_elements_at_0_K_eV": {"S": -0.83}, "in_equilibrium_with": ["elemental Cu", "solid WS₂ from the Materials Project", "solid Cu₃SnS₄ from Alexandria"], "adds_to_formation_energy_eV": 0.78}}, "ground_state": {"method": "r²SCAN", "program": "our DFT code", "energy_above_hull_meV_per_atom": 0, "magnetic_order": "none"}, "notes_on_the_results": {"notes": ["Aligned by the mean electrostatic potential, HSE06's valence-band top lies 0.66 eV below r²SCAN's, and its conduction-band bottom 0.14 eV above r²SCAN's, whose gap is 0.80 eV with the supercell's settings. These values leave out spin–orbit coupling, which narrows the ground state's gap by 0.03 eV. Unless it is said below, a deep level stays put while those edges move, so its depth changes by that edge's shift.", "The defect is neutral at every Fermi level, with no level in the gap. No negative state was found to be stable in the gap (though the crossing (0/−1) lies only 0.04 eV inside the conduction band).", "At a charge of 0, it has 1 S at 2.00 Å and 1 Cu at 2.19 Å, and one S atom has moved 0.8 Å away from it.", "From its element at 0 K, whatever else that would form, it costs 0.05 eV less.", "No run was made at a positive charge, since the search stops where PBEsol shows no level of the defect's own for more holes, so such a state isn't ruled out.", "With the Fermi level at the valence-band top, the formation energy is 6.14 eV at a charge of −2. By these runs that charge is never stable, and in a larger cell the defect may not keep it.", "The remaining notes are on the crystal's structure and ground state.", "Learned potentials relaxed some other structures of this formula and put them higher, and DFT didn't calculate them, so one may still be lower."]}, "run_times": {"this_property": ["Our DFT code, r²SCAN single point (16 atoms, 3×3×3 k-mesh): 11 s on 4 vCPUs (AMD EPYC).", "Our DFT code, HSE06 single point (16 atoms, 4×4×4 k-mesh): 38 s on 16 vCPUs (AMD EPYC).", "Our DFT code, r²SCAN single point with band energies (16 atoms, 4×4×4 k-mesh, bands at 4 k-points): 13 s on 4 vCPUs (AMD EPYC).", "Our DFT code, r²SCAN DFPT Γ-point phonons, permittivity and Born charges with their ground state (16 atoms, 5×5×5 k-mesh, further k-points of its own for the field's response): 98 s on 16 vCPUs (AMD EPYC).", "pydefect, finite-size charge corrections, 6 runs: 2 s each on 4 vCPUs (AMD EPYC), summing to 12 s.", "Its runs, timed or not, include those on the perfect crystal, and any on an element, but not those behind its hull of competing phases."]}}